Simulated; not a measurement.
{"formula": "BaPt5Si2", "space_group": "Immm", "property": "plasma frequency and Fermi velocity", "method": {"name": "r²SCAN", "program": "The DFT code and BoltzTraP2 26.3.1", "known_error": "In our tests on 28 metals, its plasma frequencies missed the measured ones by 13% in the median and were mostly too high, most of all in the magnets Fe and FeSn, at 1.7 and 2.6 times the measured."}, "notes": ["BoltzTraP2 interpolated the bands from 645 irreducible k-points. The sums over the Fermi surface are at 300 K, without spin–orbit coupling. The plasma frequency is Drude's, unscreened. All electrons are taken to have one mean free path λ, which isn't calculated. Correlations that make electrons heavier are left out."], "structure": {"cell": {"a": 3.968, "b": 7.071, "c": 10.131}, "sites": [["Ba", "2a", 0, 0, 0], ["Pt", "2d", 0.5, 0, 0.5], ["Pt", "8l", 0, 0.194, 0.341], ["Si", "4j", 0.5, 0, 0.2641]], "relaxed_in": "r²SCAN", "starting_structure": "a calculated one from the Open Quantum Materials Database"}, "values": {"plasma_frequency_eV": 3.91, "rms_fermi_velocity_1e5_m_per_s": 5.32, "resistivity_times_mean_free_path_1e-16_ohm_m2": 18.6, "lowest_plasma_frequency_eV": 2.86, "highest_plasma_frequency_eV": 4.89, "resistivity_times_mean_free_path_along_best_axis_1e-16_ohm_m2": 12.6, "resistivity_times_mean_free_path_along_worst_axis_1e-16_ohm_m2": 32.6}, "ground_state": {"method": "r²SCAN", "program": "dft", "energy_above_hull_meV_per_atom": 47, "magnetic_order": "none"}, "notes_on_the_results": {"notes": ["The plasma frequency is 4.89 eV along b, 3.71 along a and 2.86 along c, with a root mean square of 3.91. On their own k-mesh, these sums have 0.37 states per eV and atom at the Fermi level.", "The resistivity times λ is 12.6 × 10⁻¹⁶ Ω m² along b, 19.6 along a and 32.6 along c, with a harmonic mean of 18.6."]}, "run_times": {"this_property": ["r²SCAN single point with band energies (8 atoms, 320 k-points, bands at 98 k-points): 21 s on 4 vCPUs (AMD EPYC).", "r²SCAN single point with band energies, 4 runs (8 atoms, 320 k-points): from 10 s (bands at 320 k-points) to 16 s (bands at 645 k-points) on 16 vCPUs (AMD EPYC), summing to 53 s.", "BoltzTraP2, band interpolation and Boltzmann transport, 3 runs (8 atoms, 5 bands): from 8 s (98 irreducible k-points) to 8 s (645 irreducible k-points) on 4 vCPUs (Intel Xeon), summing to 24 s.", "Together these used 17 vCPU-minutes."]}}